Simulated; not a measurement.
{"formula": "KNbS2", "space_group": "P6_3/mmc", "property": "elastic stiffness", "method": {"name": "r²SCAN, from the stresses under strains of about 1% with the atoms relaxed, at 0 K", "program": "dft", "known_error": "In our tests of r²SCAN on semiconductors and insulators without moments, the bulk modulus was typically 6% from the measured one (167 crystals), and the shear modulus 4%, mostly too high (57)."}, "notes": ["The constants are the independent ones, in Voigt's notation, with x along a and y in the plane of a and b.", "The first three moduli are a polycrystal's, as Hill's means of Reuss's and Voigt's bounds, and they give the sound speeds and the Debye temperature. The hydrostatic bulk modulus is a single crystal's, in the limit of zero pressure. The minimum conductivity is Cahill's estimate of what vibrations alone would carry in the same solid fully disordered, at high temperature, and isn't the crystal's.", "An elastically stable crystal can still have unstable vibrations."], "structure": {"cell": {"a": 3.463, "c": 15.542}, "sites": [["K", "2a", 0, 0, 0], ["Nb", "2b", 0, 0, 0.25], ["S", "4f", "1/3", "2/3", 0.1512]], "relaxed_in": "r²SCAN", "starting_structure": "a calculated one from the Materials Project"}, "values": {"bulk_modulus_GPa": 77.5, "shear_modulus_GPa": 49.5, "young_modulus_GPa": 122, "poisson_ratio": 0.24, "elastically_stable": true, "elastic_constants_GPa": {"C11": 146, "C12": 52.2, "C13": 33.6, "C33": 166, "C44": 44.9}, "density_g_per_cm3": 4.04, "hydrostatic_bulk_modulus_GPa": 77.5, "bulk_modulus_bounds_GPa": [77.5, 77.5], "shear_modulus_bounds_GPa": [48.9, 50.0], "universal_anisotropy_index": 0.11, "bulk_over_shear_modulus": 1.57, "young_moduli_along_x_y_z_GPa": [125, 125, 155], "linear_compressibilities_along_x_y_z_per_TPa": [4.31, 4.31, 4.27], "longitudinal_sound_speed_km_per_s": 5.96, "transverse_sound_speed_km_per_s": 3.5, "mean_sound_speed_km_per_s": 3.88, "debye_temperature_K": 425, "minimum_lattice_thermal_conductivity_W_per_m_K": 0.97}, "ground_state": {"method": "r²SCAN", "program": "dft", "energy_above_hull_meV_per_atom": 0, "magnetic_order": "none"}, "notes_on_the_results": {"notes": ["The remaining notes are on the crystal's structure and ground state.", "At its size, the gap in r²SCAN is typically 20 to 40% too narrow, by our tests, and can be under half the real one."]}, "run_times": {"this_property": ["r²SCAN relaxation in a fixed cell for the elastic constants, 3 runs (8 atoms, 162 k-points): from 7 s (1 step) to 16 s (3 steps) on 4 vCPUs (AMD EPYC), summing to 37 s.", "r²SCAN relaxation in a fixed cell for the elastic constants, 2 runs (8 atoms, 162 k-points, 3 steps): 7 to 11 s each on 16 vCPUs (AMD EPYC).", "Together these used 7.3 vCPU-minutes."]}}